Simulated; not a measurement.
{"material": "amorphous SiO₂/largely crystalline HfO₂ with an oxide layer of 75% Sr and 25% Ca", "family": "dipole layers between amorphous silica and largely crystalline hafnia", "design": {"dopant": "Sr", "codopant": "Ca", "share": 25}, "added_cations_1e14_per_cm2": {"Ca": 1.81, "Sr": 5.44}, "method": "Learned potentials made this structure. NEP89 quenched the two films, and PET-MAD relaxed them, and then, with every mass set to 25 u, melted the middle of the stack at 5000 K, held it at 3200 K for 4.5 ps, cooled it to 1400 K in 9 ps and then to 100 K, and relaxed it. r²SCAN at 500 eV (PAW, Γ point, dipole correction) then relaxed it for up to 12 steps, towards 0.12 eV/Å. Atoms tagged 0 stayed where the potentials put them, and those tagged 2 moved as one body. The undoped stacks' and crystalline oxides' values were calculated beforehand in the DFT code, with the same PAW files. A threshold shift is the vacuum step of a blank, which is the same stack with a layer of HfO₂, less this stack's.", "check_against_measurements": "This method missed its check: for six elements, differences between mean shifts were 0.32 V off, where 0.25 was allowed and predicting no change gives 0.44. That supports a large change's direction, and not its size. The other quantities are unchecked. No measured shift was compared for Ca. Measured with Sr alone, in other stacks: the most negative of five caps of unknown dose (Kirsch et al., Applied Physics Letters, 2008), whose shifts were 0.25 to 0.6 V in size (Sivasubramani et al., VLSI Symposium 2007).", "limits": "There is no silicon channel, gate metal or fixed charge, and the layer was put at the interface by hand. The potentials have no explicit long-range electrostatics. PET-MAD's energies favour large dipoles more than r²SCAN's do, so it probably exaggerates differences between layers. The slab's free faces can set its gap. The melt's height is fixed by an assumed volume for each oxide, which the added thickness mostly repeats.", "note": "This is one small glass. Its step scatters from glass to glass by 0.6 to 1.2 V, depending on the layer, so only the mean of many is a prediction. A state's shares are as the DFT code divides it among the atoms, and another division would give other shares.", "zero_of_the_shifts": "The blank only adds HfO₂ to HfO₂, which should shift nothing, yet its vacuum step lies 0.26 ± 0.05 V from that of the stack with no layer, for an unknown cause. So the zero of these shifts is unsure by about that much, and those from the blank were mostly more negative than the measured ones.", "threshold_shift_of_all_cells_V": {"mean": -1.085, "standard_error": 0.088, "cells": 127, "mean_from_the_stack_with_no_layer": -0.816}, "r2SCAN": {"vacuum_step_hafnia_less_silica_eV": -1.077, "slab_gap_eV": 4.28, "highest_filled_state_shares": {"O": 0.93, "Si": 0.0, "Hf": 0.04, "Sr": 0.03, "Ca": 0.01}, "lowest_empty_state_shares": {"O": 0.39, "Si": 0.0, "Hf": 0.61, "Sr": 0.0, "Ca": 0.0}, "threshold_shift_V": 0.126, "largest_force_left_eV_per_angstrom": 0.435, "dopants": {"Ca": {"effective_coordination_number": 5.78, "oxygen_bond_angstrom": 2.389, "share_of_its_oxygens_on_Si": 0.15, "share_of_its_oxygens_on_Hf": 0.85}, "Sr": {"effective_coordination_number": 4.45, "oxygen_bond_angstrom": 2.467, "share_of_its_oxygens_on_Si": 0.44, "share_of_its_oxygens_on_Hf": 0.56}}, "Si_O_Si_bridges": 45, "oxygens_on_one_Si": 6, "O_O_bonds": 0}, "structure_from_the_learned_potentials": {"cell_angstrom": [10.5, 10.5, 29.0], "elements": "O O O O Si O O Si O O O Si O O Si O O Si O O O O O O O O O O Si O Si O Si O O Si O Si O O O O Si O Si O O Si O O Si Si Si O O Si O O O O O Si Si O Si Si O Si Si Si O O O O O O O O O O Hf Hf Hf Hf Hf O Hf O O Hf Hf O O O O O O O O Hf O O O Hf Hf O Hf O O Hf Hf O Hf O O Hf O O O O O O Hf O O Hf Hf Hf O O Hf Hf Hf O Hf O O O O O O O O O O Sr Sr O Sr Ca O Sr O O O O Ca Sr Sr O", "tags": "0100001010110000100011001011011001110111011010101010100011111110001101102121212122212111221212222211221212211112222121111221121121112222111112211111111111111111", "positions_angstrom": [[1.927, 1.31, 7.679], [8.008, 8.038, 13.702], [3.949, 4.829, 5.908], [0.362, 1.265, 5.558], [1.901, 1.433, 6.046], [4.692, 8.739, 5.424], [6.569, 6.474, 12.289], [2.369, 4.428, 6.038], [1.533, 0.589, 12.003], [0.579, 6.617, 7.482], [0.13, 6.051, 12.063], [5.346, 5.509, 11.782], [9.398, 4.539, 7.259], [5.057, 4.369, 8.109], [8.849, 8.543, 6.104], [2.846, 0.21, 5.532], [0.456, 8.702, 11.58], [0.757, 1.27, 8.796], [10.086, 7.746, 5.383], [2.122, 8.178, 5.903], [8.591, 1.488, 13.433], [9.072, 3.094, 11.324], [7.41, 8.107, 5.471], [7.438, 3.297, 8.484], [6.508, 2.521, 12.043], [5.612, 6.641, 6.718], [4.526, 7.854, 9.437], [3.0, 9.072, 11.141], [5.364, 5.053, 6.678], [1.121, 3.289, 12.124], [5.101, 2.723, 12.899], [6.166, 9.104, 7.542], [8.04, 3.655, 7.007], [3.694, 2.277, 12.127], [0.098, 4.718, 9.628], [8.322, 7.453, 9.043], [9.86, 1.13, 7.991], [1.537, 9.818, 11.014], [6.254, 9.232, 12.065], [0.752, 2.368, 9.894], [2.357, 2.89, 5.485], [7.544, 8.58, 9.918], [6.844, 9.837, 10.668], [6.804, 4.389, 6.197], [2.134, 2.015, 12.608], [1.598, 4.3, 7.494], [4.047, 6.46, 11.528], [5.981, 8.136, 6.234], [7.87, 0.569, 10.994], [1.528, 5.65, 5.283], [8.029, 1.906, 11.988], [9.491, 1.085, 6.404], [6.488, 4.605, 9.026], [8.904, 10.156, 5.952], [3.611, 9.394, 7.73], [0.962, 7.053, 5.965], [4.98, 4.421, 12.952], [9.663, 7.147, 9.873], [7.396, 6.044, 8.862], [1.082, 10.338, 9.564], [5.915, 4.672, 10.525], [6.52, 7.966, 13.081], [3.36, 7.575, 10.539], [8.875, 8.168, 7.678], [4.966, 9.235, 8.621], [0.256, 5.11, 7.997], [1.871, 7.01, 10.169], [0.099, 3.519, 10.804], [3.306, 9.262, 6.13], [0.391, 7.124, 10.936], [5.564, 10.274, 9.726], [8.444, 2.309, 6.184], [2.538, 6.741, 23.655], [0.699, 0.418, 17.979], [2.534, 1.492, 23.658], [0.597, 8.183, 17.813], [6.036, 9.181, 23.713], [2.551, 0.386, 20.029], [4.283, 1.531, 21.703], [6.208, 9.799, 16.098], [9.537, 5.37, 22.183], [4.286, 2.784, 23.287], [0.788, 8.033, 23.285], [9.452, 4.297, 18.142], [7.785, 8.034, 23.285], [7.91, 0.648, 17.949], [0.713, 7.048, 19.607], [9.534, 0.391, 20.039], [7.786, 1.534, 21.702], [0.787, 2.783, 23.286], [0.832, 1.718, 19.49], [2.537, 9.182, 23.717], [9.331, 9.526, 16.16], [0.788, 4.255, 21.897], [0.782, 1.532, 21.701], [2.537, 3.933, 23.715], [9.535, 6.738, 23.655], [7.784, 6.783, 21.7], [2.505, 2.881, 19.782], [1.143, 6.853, 16.336], [6.035, 6.74, 23.655], [9.537, 3.929, 23.708], [2.619, 8.094, 15.841], [2.539, 0.12, 22.188], [9.6, 9.668, 18.113], [6.036, 1.491, 23.658], [6.036, 5.37, 22.184], [0.949, 3.156, 17.892], [9.483, 5.636, 20.061], [7.952, 6.986, 19.589], [4.121, 1.628, 19.527], [7.786, 9.507, 21.897], [6.036, 0.12, 22.188], [9.537, 9.178, 23.708], [6.037, 3.932, 23.712], [7.956, 1.716, 19.626], [4.284, 6.781, 21.698], [2.231, 5.05, 16.2], [4.963, 8.528, 18.768], [7.356, 3.31, 18.54], [6.065, 5.917, 19.942], [4.286, 4.254, 21.898], [4.286, 8.032, 23.285], [9.625, 2.905, 19.636], [6.098, 4.68, 16.088], [7.787, 2.784, 23.286], [6.11, 9.971, 18.004], [6.01, 4.724, 17.991], [4.286, 9.505, 21.898], [2.506, 5.534, 20.019], [2.575, 4.377, 18.329], [4.142, 6.999, 19.617], [9.538, 0.12, 22.186], [0.79, 9.506, 21.899], [2.537, 5.369, 22.185], [7.786, 4.256, 21.896], [6.049, 0.722, 19.949], [7.947, 5.839, 17.926], [5.347, 7.901, 14.148], [9.588, 8.218, 19.805], [9.163, 3.647, 16.327], [9.537, 1.488, 23.658], [0.785, 6.781, 21.701], [0.651, 5.668, 18.092], [10.071, 6.699, 15.238], [9.773, 9.79, 13.844], [7.27, 2.138, 15.764], [5.258, 1.962, 14.282], [4.258, 10.107, 14.78], [2.56, 9.515, 18.016], [4.314, 0.556, 17.835], [8.886, 5.672, 13.483], [4.172, 5.874, 17.938], [2.075, 1.729, 14.169], [4.491, 3.349, 18.386], [7.634, 8.529, 18.275], [7.863, 7.882, 16.034], [4.265, 6.008, 15.25], [0.834, 3.156, 15.51], [2.445, 8.051, 19.697]]}, "structure_after_r2SCAN": {"cell_angstrom": [10.5, 10.5, 29.0], "elements": "O O O O Si O O Si O O O Si O O Si O O Si O O O O O O O O O O Si O Si O Si O O Si O Si O O O O Si O Si O O Si O O Si Si Si O O Si O O O O O Si Si O Si Si O Si Si Si O O O O O O O O O O Hf Hf Hf Hf Hf O Hf O O Hf Hf O O O O O O O O Hf O O O Hf Hf O Hf O O Hf Hf O Hf O O Hf O O O O O O Hf O O Hf Hf Hf O O Hf Hf Hf O Hf O O O O O O O O O O Sr Sr O Sr Ca O Sr O O O O Ca Sr Sr O", "tags": "0100001010110000100011001011011001110111011010101010100011111110001101102121212122212111221212222211221212211112222121111221121121112222111112211111111111111111", "positions_angstrom": [[1.927, 1.31, 7.679], [7.913, 8.465, 13.722], [3.949, 4.829, 5.908], [0.362, 1.265, 5.558], [1.901, 1.433, 6.046], [4.692, 8.739, 5.424], [6.482, 6.805, 12.381], [2.369, 4.428, 6.038], [1.597, 0.747, 12.076], [0.579, 6.617, 7.482], [0.011, 6.219, 12.189], [5.383, 5.765, 11.771], [9.398, 4.539, 7.259], [5.057, 4.369, 8.109], [8.849, 8.543, 6.104], [2.846, 0.21, 5.532], [0.459, 8.855, 11.658], [0.757, 1.27, 8.796], [10.086, 7.746, 5.383], [2.122, 8.178, 5.903], [8.573, 1.565, 13.168], [9.058, 3.176, 11.119], [7.41, 8.107, 5.471], [7.438, 3.297, 8.484], [6.489, 2.658, 11.789], [5.612, 6.641, 6.718], [4.496, 7.908, 9.496], [3.007, 9.209, 11.192], [5.364, 5.053, 6.678], [1.109, 3.441, 12.023], [5.159, 2.949, 12.725], [6.166, 9.104, 7.542], [8.04, 3.655, 7.007], [3.71, 2.471, 12.044], [0.113, 4.828, 9.62], [8.331, 7.5, 9.06], [9.86, 1.13, 7.991], [1.548, 9.954, 11.1], [6.239, 9.52, 11.931], [0.766, 2.449, 9.809], [2.357, 2.89, 5.485], [7.488, 8.639, 9.864], [6.849, 9.986, 10.511], [6.804, 4.389, 6.197], [2.151, 2.248, 12.571], [1.598, 4.3, 7.494], [4.007, 6.642, 11.646], [5.981, 8.136, 6.234], [7.879, 0.72, 10.717], [1.528, 5.65, 5.283], [8.012, 2.023, 11.744], [9.491, 1.085, 6.404], [6.51, 4.66, 9.017], [8.904, 10.156, 5.952], [3.611, 9.394, 7.73], [0.962, 7.053, 5.965], [5.054, 4.616, 12.871], [9.653, 7.281, 9.94], [7.46, 6.069, 8.824], [1.083, 10.403, 9.632], [5.917, 4.954, 10.486], [6.467, 8.362, 13.046], [3.314, 7.703, 10.605], [8.875, 8.168, 7.678], [4.966, 9.235, 8.621], [0.256, 5.11, 7.997], [1.828, 7.123, 10.286], [0.091, 3.589, 10.716], [3.306, 9.262, 6.13], [0.338, 7.258, 11.055], [5.535, 10.382, 9.608], [8.444, 2.309, 6.184], [2.375, 7.843, 23.446], [0.468, 1.432, 17.728], [2.371, 2.594, 23.448], [0.449, 9.177, 17.535], [5.873, 10.283, 23.504], [2.369, 1.446, 19.815], [4.12, 2.633, 21.494], [5.998, 10.719, 16.001], [9.374, 6.472, 21.974], [4.123, 3.886, 23.078], [0.624, 9.135, 23.076], [9.33, 5.292, 17.864], [7.622, 9.136, 23.076], [7.734, 1.646, 17.779], [0.561, 8.071, 19.378], [9.37, 1.444, 19.829], [7.622, 2.636, 21.493], [0.623, 3.885, 23.077], [0.662, 2.726, 19.278], [2.374, 10.284, 23.508], [8.927, 10.466, 15.979], [0.625, 5.357, 21.688], [0.619, 2.635, 21.492], [2.374, 5.035, 23.506], [9.372, 7.84, 23.446], [7.62, 7.886, 21.491], [2.342, 3.933, 19.6], [1.164, 7.76, 16.162], [5.871, 7.842, 23.446], [9.373, 5.031, 23.499], [2.592, 8.98, 15.619], [2.376, 1.222, 21.979], [9.399, 10.636, 17.906], [5.873, 2.593, 23.448], [5.873, 6.472, 21.975], [0.806, 4.131, 17.713], [9.354, 6.675, 19.852], [7.812, 7.991, 19.385], [3.953, 2.704, 19.341], [7.623, 10.609, 21.688], [5.873, 1.222, 21.978], [9.374, 10.28, 23.499], [5.874, 5.034, 23.503], [7.804, 2.783, 19.408], [4.121, 7.883, 21.489], [2.122, 5.858, 16.006], [4.697, 9.578, 18.538], [7.27, 4.401, 18.312], [5.915, 6.973, 19.69], [4.123, 5.357, 21.689], [4.123, 9.134, 23.076], [9.48, 3.945, 19.404], [6.049, 6.017, 15.886], [7.624, 3.886, 23.077], [5.872, 11.019, 17.9], [5.88, 5.775, 17.762], [4.123, 10.607, 21.689], [2.347, 6.591, 19.823], [2.433, 5.38, 18.144], [3.959, 8.019, 19.4], [9.375, 1.222, 21.976], [0.627, 10.608, 21.69], [2.374, 6.472, 21.976], [7.623, 5.358, 21.687], [5.884, 1.789, 19.756], [7.88, 6.905, 17.682], [5.308, 8.554, 14.122], [9.44, 9.254, 19.558], [9.19, 4.676, 15.983], [9.374, 2.59, 23.449], [0.622, 7.883, 21.492], [0.545, 6.642, 17.893], [10.296, 7.822, 14.857], [9.861, 9.962, 13.819], [7.539, 2.069, 15.322], [5.384, 2.29, 14.137], [4.08, 10.693, 14.562], [2.389, 10.564, 17.835], [4.119, 1.615, 17.678], [8.842, 6.174, 13.918], [3.98, 6.88, 17.736], [2.136, 2.134, 14.155], [4.372, 4.384, 18.182], [7.37, 9.564, 18.193], [7.3, 8.767, 15.957], [4.082, 6.658, 14.845], [0.896, 3.756, 15.407], [2.267, 9.091, 19.484]]}, "run_times": ["melt and quench of 2 cells with the learned potential PET-MAD, 64 runs (160 atoms): 2,532 to 5,174 s each on 4 vCPUs (AMD EPYC, Intel Xeon).", "r²SCAN relaxation, 127 runs (160 atoms): 103 to 1,049 s each on 16 vCPUs (AMD EPYC, Intel Xeon).", "HSE06 single point, 4 runs (160 atoms): 415 to 643 s each on 16 vCPUs (AMD EPYC)."]}